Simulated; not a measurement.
{"material": "amorphous Ti₈₆Ta₁₄ oxide", "family": "amorphous high-κ oxides", "design": {"base": "Ti", "second": "Ta", "second_percent": 14, "third": null, "third_percent": 0, "fourth": null, "fourth_percent": 0, "nitrogen": 0}, "nominal_atomic_percent": {"O": 67.43, "Ta": 4.56, "Ti": 28.01}, "method": "One cell of this glass, which learned potentials quenched from the melt and DFT then relaxed. One cell's values scatter about the glass's. Springs kept the hot anions from pairing. So fast a quench leaves more disorder than a real glass has, and the composition may really crystallise or unmix. VASP then calculated the cells in r²SCAN+rVV10 at one k-point, without spin. A cell counts as relaxed if no force is over 0.15 eV/Å. A learned potential proposes how the ions follow a strain or a field, and directions in which it slides are pinned. That can leave one cell's modulus a fifth too high. The moduli are Voigt's averages, an upper bound. Neighbours are counted within 1.32 times the cation's usual distance to its three nearest anions, and their means are over the cations. The mean bond length averages each kind of bond's median. The formation energy is from the elements' crystals and molecules, whose runs had their own cutoff and k-meshes, with no correction. The electrons' responses are plain r²SCAN's. The spectrum is of independent electrons on a finer mesh, with the empty bands raised by HSE06's shift. Tauc's line is fitted where α is 30,000 to 200,000 per cm, and no gap is given where it ends well below the cells' lowest transitions. The index is at 633 nm, from ε∞ in a finite field, with that spectrum's dispersion.", "check_against_measurements": {"summary": "Against measurements on dense films and bulk glasses of oxides and oxynitrides, this method's mean error, and its root-mean-square error in a change, were: density 1% low and 5% (45 cases); Young's modulus 18% low and 21% (29 cases); index 1% high and 3% (34 cases); dielectric constant κ 3% low and 37% (76 cases); Tauc gap 13% low and 23% (31 cases, and 1 with no value). Over amorphous materials of all sorts, they were 1% high and 2% for 50 bond lengths, and 1% high and 13% for 53 coordination numbers. No formation energy or thermal conductivity was compared.", "properties": {"density": {"bar": "met", "least_change_taken_as_resolved": "12%"}, "Young's modulus": {"bar": "missed, with an error in a change of 21% (23% among films), against a bar of 11% and 64% for predicting no change", "least_change_taken_as_resolved": "26%"}, "refractive index": {"bar": "missed, with an error in a change of 4.1% among films, against a bar of 3.5% and 19% for predicting no change", "least_change_taken_as_resolved": "7%"}, "dielectric constant κ": {"bar": "missed, with an error in a change of 37% (45% among films), against a bar of 15% and 90% for predicting no change", "least_change_taken_as_resolved": "57%"}, "Tauc gap": {"bar": "missed, with an error in a change of 23%, against a bar of 9% and 39% for predicting no change", "least_change_taken_as_resolved": "26%"}, "mean bond length": {"bar": "missed, with an error in a change of 2.7% among films, against a bar of 2% and 22% for predicting no change", "least_change_taken_as_resolved": "4%"}, "mean coordination number": {"bar": "missed, with an error in a change of 13% (15% among films), against a bar of 10% and 69% for predicting no change", "least_change_taken_as_resolved": "17%"}}}, "atoms_in_the_cell": {"O": 66, "Ta": 4, "Ti": 28}, "density_g_per_cm3": 4.602, "youngs_modulus_gpa": 144.217, "mean_coordination": 5.719, "mean_bond_length_angstrom": 1.951, "formation_energy_ev_per_atom": -3.261, "bulk_modulus_gpa": 117.374, "shear_modulus_gpa": 55.673, "failures": [], "structure_from_the_learned_potential": {"cubic_cell_side_angstrom": 10.392, "positions_angstrom": {"O": [[7.18, 4.558, 2.374], [6.835, 0.147, 3.605], [9.028, 6.712, 2.219], [7.556, 9.578, 5.996], [6.454, 3.389, 10.248], [10.362, 6.791, 6.286], [4.246, 5.305, 9.598], [6.463, 4.988, 8.014], [1.717, 0.231, 9.47], [2.417, 9.061, 7.05], [3.823, 8.141, 2.296], [10.009, 8.89, 7.899], [2.141, 4.044, 9.376], [5.793, 1.891, 8.4], [4.425, 4.953, 4.561], [0.241, 7.392, 10.205], [6.179, 2.811, 3.962], [8.627, 2.176, 1.514], [8.572, 3.564, 6.843], [2.098, 6.733, 7.977], [0.819, 5.832, 3.412], [2.018, 5.395, 1.138], [9.095, 4.618, 4.386], [6.842, 5.157, 5.084], [9.173, 0.108, 2.756], [5.912, 1.503, 1.76], [7.644, 5.756, 10.321], [1.539, 0.036, 1.714], [3.539, 2.151, 5.012], [5.604, 7.52, 10.054], [2.267, 5.762, 5.637], [9.858, 4.661, 0.877], [2.697, 8.502, 9.909], [8.424, 7.296, 4.775], [3.284, 1.272, 7.893], [3.932, 3.803, 7.122], [8.784, 1.039, 7.828], [8.695, 3.324, 9.389], [0.624, 2.514, 8.262], [0.084, 5.183, 8.508], [1.251, 8.094, 1.974], [3.976, 0.116, 3.121], [6.716, 7.466, 6.88], [5.035, 9.267, 8.044], [5.299, 0.561, 5.749], [6.477, 9.121, 1.351], [9.823, 9.304, 5.268], [8.702, 6.742, 8.012], [3.955, 3.438, 2.291], [1.729, 0.203, 4.237], [4.367, 6.292, 7.054], [0.85, 2.32, 0.383], [0.885, 1.058, 6.221], [7.575, 8.725, 8.992], [6.361, 7.01, 3.175], [8.768, 1.759, 5.085], [7.207, 0.542, 10.184], [4.524, 8.214, 5.387], [6.216, 3.132, 6.417], [3.713, 2.526, 10.353], [9.827, 10.098, 0.135], [4.539, 0.077, 10.107], [2.042, 8.27, 4.648], [0.858, 2.347, 3.143], [4.822, 5.585, 1.594], [0.785, 3.488, 5.652]], "Ta": [[5.374, 7.443, 1.695], [0.501, 5.341, 5.155], [0.415, 6.376, 1.603], [7.012, 6.642, 8.858]], "Ti": [[1.74, 2.054, 4.767], [9.852, 2.172, 6.888], [5.191, 1.122, 3.896], [7.116, 3.258, 8.267], [6.058, 9.421, 9.916], [5.756, 9.028, 6.375], [3.175, 5.173, 8.227], [0.057, 3.839, 9.67], [5.4, 1.811, 10.378], [7.959, 6.086, 3.554], [7.698, 3.494, 5.099], [8.486, 0.068, 4.526], [1.124, 9.155, 0.332], [0.272, 6.947, 8.321], [5.259, 4.317, 3.084], [3.24, 9.702, 8.714], [2.505, 9.321, 3.031], [7.975, 4.016, 0.835], [2.156, 2.021, 9.288], [3.024, 7.393, 6.148], [5.28, 4.945, 6.153], [4.585, 2.003, 6.81], [7.517, 0.555, 1.733], [3.456, 4.432, 0.689], [0.099, 1.418, 1.824], [8.584, 7.943, 6.412], [1.144, 9.626, 5.714], [8.952, 9.989, 8.947]]}}, "structure_relaxed_by_dft": {"cubic_cell_side_angstrom": 10.403, "positions_angstrom": {"O": [[7.196, 4.577, 2.369], [6.845, 0.165, 3.623], [9.037, 6.735, 2.221], [7.559, 9.588, 6.005], [6.473, 3.381, 10.258], [10.387, 6.809, 6.302], [4.256, 5.305, 9.605], [6.471, 4.988, 8.015], [1.756, 0.239, 9.517], [2.422, 9.078, 7.063], [3.814, 8.153, 2.285], [10.018, 8.919, 7.905], [2.143, 4.04, 9.382], [5.797, 1.899, 8.405], [4.431, 4.962, 4.564], [0.254, 7.4, 10.217], [6.204, 2.832, 3.96], [8.619, 2.18, 1.506], [8.567, 3.564, 6.853], [2.094, 6.726, 7.974], [0.818, 5.823, 3.41], [2.026, 5.4, 1.141], [9.103, 4.63, 4.395], [6.857, 5.162, 5.094], [9.172, 0.113, 2.754], [5.9, 1.5, 1.77], [7.648, 5.744, 10.309], [1.524, 0.035, 1.742], [3.551, 2.16, 5.005], [5.614, 7.53, 10.073], [2.273, 5.777, 5.621], [9.874, 4.668, 0.88], [2.697, 8.496, 9.913], [8.431, 7.289, 4.792], [3.292, 1.271, 7.898], [3.932, 3.813, 7.119], [8.78, 1.054, 7.845], [8.722, 3.316, 9.394], [0.635, 2.507, 8.273], [0.083, 5.184, 8.527], [1.241, 8.105, 1.98], [3.982, 0.087, 3.151], [6.711, 7.484, 6.897], [5.052, 9.283, 8.065], [5.295, 0.566, 5.747], [6.487, 9.134, 1.363], [9.832, 9.317, 5.274], [8.71, 6.759, 8.007], [3.971, 3.436, 2.294], [1.763, 0.202, 4.269], [4.37, 6.302, 7.06], [0.851, 2.335, 0.391], [0.862, 1.067, 6.214], [7.593, 8.731, 9.014], [6.364, 7.014, 3.179], [8.773, 1.761, 5.096], [7.205, 0.546, 10.207], [4.522, 8.227, 5.397], [6.215, 3.132, 6.41], [3.726, 2.541, 10.353], [9.853, 10.112, 0.126], [4.547, 0.078, 10.12], [2.031, 8.276, 4.655], [0.845, 2.33, 3.159], [4.825, 5.596, 1.594], [0.787, 3.5, 5.669]], "Ta": [[5.376, 7.459, 1.692], [0.491, 5.345, 5.161], [0.415, 6.377, 1.602], [7.013, 6.653, 8.86]], "Ti": [[1.743, 2.059, 4.769], [9.862, 2.18, 6.908], [5.178, 1.139, 3.874], [7.126, 3.262, 8.272], [6.072, 9.436, 9.923], [5.754, 9.048, 6.379], [3.183, 5.18, 8.229], [0.066, 3.827, 9.691], [5.415, 1.813, 10.386], [7.966, 6.1, 3.545], [7.702, 3.491, 5.098], [8.499, 0.069, 4.534], [1.13, 9.163, 0.333], [0.26, 6.936, 8.331], [5.269, 4.335, 3.086], [3.244, 9.711, 8.722], [2.49, 9.303, 3.054], [7.997, 3.996, 0.841], [2.186, 2.029, 9.291], [3.02, 7.387, 6.159], [5.289, 4.952, 6.153], [4.603, 2.003, 6.8], [7.511, 0.546, 1.759], [3.468, 4.438, 0.689], [0.111, 1.405, 1.816], [8.596, 7.96, 6.416], [1.145, 9.64, 5.733], [8.962, 10.006, 8.952]]}}, "run_times": ["melt and quench on the learned potential PET-MAD-S 1.6 (with VASP's single points, to correct its pressure), 6 runs (98 to 102 atoms): 5,553 to 7,510 s each on 4 vCPUs (AMD EPYC).", "r²SCAN+rVV10 relaxation in VASP, 6 runs (98 to 102 atoms): 396 to 2,105 s each on 16 vCPUs (AMD EPYC, Intel Xeon).", "r²SCAN response to a field in VASP, 4 runs (98 to 102 atoms): 1,494 to 2,271 s each on 16 vCPUs (AMD EPYC).", "r²SCAN+rVV10 force constants in VASP, 4 runs (98 to 102 atoms): 1,057 to 3,202 s each on 16 vCPUs (AMD EPYC, Intel Xeon).", "r²SCAN+rVV10 elastic constants in VASP, 6 runs (98 to 102 atoms): 1,359 to 3,155 s each on 16 vCPUs (AMD EPYC, Intel Xeon).", "HSE06 levels in VASP, 4 runs (98 to 102 atoms): 183 to 403 s each on 16 vCPUs (AMD EPYC, Intel Xeon).", "r²SCAN optical spectrum in VASP, 4 runs (98 to 102 atoms): 613 to 1,043 s each on 16 vCPUs (AMD EPYC, Intel Xeon)."]}